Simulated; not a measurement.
{"formula": "K2BaMnBr6", "space_group": "P2_1/c", "property": "Bader charges", "method": {"name": "r²SCAN+U+rVV10 (U = 1.7 eV on Mn), with Bader's analysis of the density", "program": "our DFT code", "known_error": "In our tests on over 100 crystals, our DFT code's and VASP's mean charges of an element differed by 0.01 e in the median, and by about 0.3 e at most, in perchlorates, where our DFT code's match a calculation with all the electrons."}, "notes": ["A Bader charge is not an oxidation state: in a salt it's usually smaller, and in an alloy it also counts how the atoms share the space.", "Our own script averages the atoms' charges, and gives any maximum of the density on a bond between two like atoms of a non-metal or metalloid to those atoms.", "The remaining notes are on the crystal's structure and ground state.", "In our tests on five chlorides and bromides, the gap in r²SCAN with a U was up to 1.5 eV too narrow.", "r²SCAN+U+rVV10 can choose the wrong magnetic order, or give one to a crystal that really has none."], "caution": "The crystal's structure or ground state is in some doubt; see the notes after the results.", "structure": {"cell": {"a": 7.49, "b": 8.124, "c": 13.195, "beta": 123.15}, "sites": [["K", "4e", 0.2918, 0.0908, 0.7568], ["Ba", "2a", 0, 0, 0], ["Mn", "2d", 0.5, 0, 0.5], ["Br", "4e", 0.1481, 0.0385, 0.2744], ["Br", "4e", 0.265, 0.669, 0.0618], ["Br", "4e", 0.4072, 0.2105, 0.0656]], "relaxed_in": "r²SCAN+U+rVV10 (U = 1.7 eV on Mn)", "starting_structure": "a calculated one from the Alexandria database"}, "values": {"mean_charges_e": {"K": 0.85, "Ba": 1.55, "Mn": 1.38, "Br": -0.77}, "mean_basin_volumes_Å3": {"K": 22.2, "Ba": 27.9, "Mn": 12.4, "Br": 41.9}}, "ground_state": {"method": "r²SCAN+U+rVV10", "program": "our DFT code", "energy_above_hull_meV_per_atom": 58, "magnetic_order": "ferromagnetic", "kind_of_order_is_decided_in_this_method": false}, "notes_on_the_results": {"notes": ["The remaining notes are on the crystal's structure and ground state.", "The magnetic order is undecided, since the lowest states are too close to rank with confidence. The spins lie 7.5 Å or more apart and hardly couple, so they would be paramagnetic at all but the lowest temperatures.", "The gap depends on the order: in r²SCAN+U+rVV10 and on the same k-points, another state, with opposed spins and no net moment, has a gap that is 0.19 eV wider."]}, "run_times": {"this_property": ["Our DFT code, r²SCAN+U+rVV10 single point with Bader charges (20 atoms, 64 k-points, spin-polarised): 66 s on 16 vCPUs (Intel Xeon)."]}}